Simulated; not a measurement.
{"formula": "Ba2Au6Si3", "space_group": "P-62m", "property": "optical response and colour of a metal", "method": {"name": "r²SCAN", "program": "dft", "known_error": "In our tests on 21 metals, its reflectance near 633 nm missed the measured one by 4 percentage points in the median, but by 19 to 28 in copper, TiN and AuAl₂, and in an earlier test by 38 in VN."}, "notes": ["The spectrum is that of independent particles, without local fields or spin–orbit coupling. The free electrons' damping isn't calculated, but taken as 0.1 eV. The transitions between bands are smeared by 0.1 eV, and their lifetimes, which would smooth peaks and dips, are left out.", "A reflectance is a flat surface's at normal incidence, and the colour is that of its mirror reflection in daylight. They and ε are means over polarisations. The film is free-standing and has that mean ε, and the sunlight is AM1.5G. The sphere is far smaller than the wavelength, and a value for a range is a mean over photon energy. The dip is the lowest clear local minimum from 390 to 750 nm, and its place is only rough.", "r²SCAN puts the filled d bands of Au too high, so any transitions from them begin too low, in a true metal by some tenths of an eV.", "The lowest plasmon is taken as the first energy at which ε₁ rises through zero with an ε₂ under 2, or under 5 if that zero is sharp. The strongest peak of energy loss can lie far higher. Over 8 eV ε₁ often grazes zero, so the plasmon can be many eV wide, and another zero could have counted. Its energy hasn't been tested against measurement."], "values": {"unscreened_plasma_energy_of_free_electrons_eV": 3.82, "least_unscreened_plasma_energy_over_polarisations_eV": 3.55, "polarisation_of_plasmon_and_onset": "along c", "lowest_plasmon_eV": 11.66, "interband_onset_eV": null, "reflectance_percent": {"450 nm": 42, "550 nm": 46, "633 nm": 53, "650 nm": 53}, "permittivity_at_633_nm": {"ε1": -2.7, "ε2": 14}, "dip_in_reflectance": {"wavelength_nm": 420, "reflectance_percent": 35}, "interband_ε2": {"0.5 eV": 34, "0.75 eV": 42, "1 eV": 30, "1.25 eV": 25, "1.5 eV": 20, "2 eV": 14, "3 eV": 9.4, "5 eV": 5.8}, "plasmonic_quality_−ε1/ε2_at_633_nm": 0.19, "colour_CIELAB": {"L*": 74, "a*": 5, "b*": 7, "C*": 9}, "sunlight_absorbed_by_an_opaque_piece_percent": 44, "daylight_through_a_10_nm_film_percent": 37, "width_of_hyperbolic_range_eV": 0.0, "absorption_of_a_small_sphere_in_water_um2_per_um3": {"400 to 700 nm": 21, "700 to 1350 nm": 6.3}, "mean_interband_ε2_from_800_to_2500_nm": 30}, "structure": {"cell": {"a": 7.857, "c": 4.573}, "sites": [["Ba", "2c", "1/3", "2/3", 0], ["Au", "3f", 0.2081, 0, 0], ["Au", "3g", 0.6658, 0, 0.5], ["Si", "3g", 0.3332, 0, 0.5]], "relaxed_in": "r²SCAN", "starting_structure": "a guess, made by putting other elements into a known structure and scaling its cell"}, "ground_state": {"method": "r²SCAN", "program": "dft", "energy_above_hull_meV_per_atom": 76, "magnetic_order": "none"}, "notes_on_the_results": {"notes": ["The free electrons' plasma energy is 3.82 eV (3.6 across c and 4.3 along c). The plasmon is given for light polarised along c, where the crystal conducts best. That polarisation's ε₁ first rises through zero at 2.18 eV, but with an ε₂ of 7.3 that is too damped to count as a plasmon. The lowest zero that is sharp, or has little loss, is the plasmon at 11.66 eV.", "Up to 8 eV, the mean ε₂ of the transitions between bands has a local peak of 14 at 3.3 eV. For light polarised along c, the ε₂ of the transitions between bands is already over 1 at 0.3 eV, the lowest energy that is looked at, so no onset is given. A clear window, in which it stays under 1 just above the plasmon, is looked for only where the plasmon lies under 5 eV.", "At 633 nm, depending on the polarisation, it reflects 54% across c and 50% along c, a contrast of 4 points.", "Between 0.5 and 5 eV, a small sphere of it in water absorbs with its most prominent peak at 2.84 eV, where its cross-section for each volume is 27 μm² per μm³ and ε is 0.49 + 8.1i for the polarisation that absorbs most. By 5 eV that cross-section has risen further, to 74. The sphere's plasmon needs ε₁ near −3.5 and a small ε₂.", "From 7.37 eV to 8 eV, the highest that is looked at, ε₁ is negative for one polarisation and positive for another, and that is the widest of several such stretches. But to count as hyperbolic it has to be larger in size than ε₂ in both, and no such range is 0.05 eV wide. Within that stretch it comes nearest at 7.80 eV, where ε is 0.25 + 3.3i across c and −0.34 + 3.2i along c."]}, "run_times": {"this_property": ["r²SCAN single point with independent-particle optics (11 atoms, 360 k-points, 155 bands, k·p interpolation between the k-points): 1.7 min on 4 vCPUs (AMD EPYC)."]}}